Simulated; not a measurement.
{"formula": "TmRu3B2", "space_group": "P6/mmm", "property": "plasma frequency and Fermi velocity", "method": {"name": "r²SCAN", "program": "Our DFT code and BoltzTraP2 26.3.1", "known_error": "In our tests on 28 metals, its plasma frequencies missed the measured ones by 13% in the median and were mostly too high, most of all in the magnets Fe and FeSn, at 1.7 and 2.6 times the measured."}, "notes": ["BoltzTraP2 interpolated the bands from 528 irreducible k-points. The sums over the Fermi surface are at 300 K, without spin–orbit coupling. The plasma frequency is Drude's, unscreened. All electrons are taken to have one mean free path λ, which isn't calculated. Correlations that make electrons heavier are left out.", "The remaining notes are on the crystal's structure and ground state.", "Tm is calculated as trivalent, with its 4f electrons held in the core, so their moment and levels are left out. Its PAW file is pslibrary's, regenerated with an added f projector that was set by agreement with VASP."], "structure": {"cell": {"a": 5.446, "c": 3.01}, "sites": [["Tm", "1a", 0, 0, 0], ["Ru", "3g", 0.5, 0, 0.5], ["B", "2c", "1/3", "2/3", 0]], "relaxed_in": "r²SCAN", "starting_structure": "a measured one from the Crystallography Open Database"}, "values": {"plasma_frequency_eV": 4.48, "rms_fermi_velocity_1e5_m_per_s": 4.13, "resistivity_times_mean_free_path_1e-16_ohm_m2": 11.3, "lowest_plasma_frequency_eV": 3.87, "highest_plasma_frequency_eV": 5.5, "resistivity_times_mean_free_path_along_best_axis_1e-16_ohm_m2": 8.64, "resistivity_times_mean_free_path_along_worst_axis_1e-16_ohm_m2": 13.3}, "ground_state": {"method": "r²SCAN", "program": "our DFT code", "energy_above_hull_meV_per_atom": 28, "magnetic_order_without_4f_moments": "none"}, "notes_on_the_results": {"notes": ["The plasma frequency is 3.87 eV in the ab plane and 5.50 along c, with a root mean square of 4.48. On their own k-mesh, these sums have 0.58 states per eV and atom at the Fermi level.", "The resistivity times λ is 13.3 × 10⁻¹⁶ Ω m² in the ab plane and 8.64 along c, with a harmonic mean of 11.3."]}, "run_times": {"this_property": ["Our DFT code, r²SCAN single point with band energies, 4 runs (6 atoms, 637 k-points): from 8 s (bands at 96 k-points) to 20 s (bands at 320 k-points) on 4 vCPUs (AMD EPYC), summing to 54 s.", "Our DFT code, r²SCAN single point with band energies (6 atoms, 637 k-points, bands at 528 k-points): 8 s on 16 vCPUs (AMD EPYC).", "BoltzTraP2, band interpolation and Boltzmann transport, 3 runs (6 atoms, 5 bands): from 5 s (228 irreducible k-points) to 8 s (528 irreducible k-points) on 4 vCPUs (AMD EPYC), summing to 19 s.", "Together these used 7.0 vCPU-minutes."]}}